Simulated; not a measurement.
{"formula": "KLi2TlF6", "space_group": "R3", "property": "Bader charges", "method": {"name": "r²SCAN, with Bader's analysis of the density", "program": "our DFT code", "known_error": "In our tests on over 100 crystals, our DFT code's and VASP's mean charges of an element differed by 0.01 e in the median, and by about 0.3 e at most, in perchlorates, where our DFT code's match a calculation with all the electrons."}, "notes": ["A Bader charge is not an oxidation state: in a salt it's usually smaller, and in an alloy it also counts how the atoms share the space.", "Our own script averages the atoms' charges, and gives any maximum of the density on a bond between two like atoms of a non-metal or metalloid to those atoms.", "The values leave out spin–orbit coupling.", "The remaining notes are on the crystal's structure and ground state.", "The gap of a halide in r²SCAN is typically 25 to 35% too narrow, by our tests."], "structure": {"cell": {"a": 5.519, "c": 14.406}, "sites": [["K", "3a", 0, 0, 0], ["Li", "3a", 0, 0, 0.2409], ["Li", "3a", 0, 0, 0.7369], ["Tl", "3a", 0, 0, 0.5269], ["F", "9b", 0.0106, 0.3735, 0.4759], ["F", "9b", 0.1253, 0.7803, 0.3029]], "relaxed_in": "r²SCAN", "starting_structure": "a calculated one from the Alexandria database"}, "values": {"mean_charges_e": {"K": 0.89, "Li": 0.92, "Tl": 1.91, "F": -0.77}, "mean_basin_volumes_Å3": {"K": 17.3, "Li": 3.1, "Tl": 15.9, "F": 14.6}}, "ground_state": {"method": "r²SCAN", "program": "our DFT code", "energy_above_hull_meV_per_atom": 54, "magnetic_order": "none"}, "run_times": {"this_property": ["Our DFT code, r²SCAN single point with Bader charges (10 atoms, 7×7×7 k-mesh): 10 s on 4 vCPUs (AMD EPYC)."]}}